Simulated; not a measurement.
{"formula": "Pb2O3", "space_group": "P2_1/c", "property": "vacancy", "of": {"defect": "Pb vacancy", "site": ["Pb", "4e", 0.3876, 0.7423, 0.8499], "charge": 0}, "method": {"name": "r²SCAN supercell, relaxed in a fixed cell", "program": "dft", "known_error": "In 25 pure metals the vacancy's energy was 0.3 eV from the measured one on average and up to 1.1 eV off, and five vacancies other than O's in compounds with a gap were 0.2 to 1.1 eV too low; no alloy or metallic compound was checked, and of magnetic compounds only two oxides, whose O vacancies were 0.3 and 0.9 eV too high."}, "notes": ["It is in a supercell of 80 atoms that repeats every 10.3 Å.", "In the compound the chemical potential of Pb is at most its element's, and wherever it is lower, the vacancy costs less by as much.", "Only the neutral defect was calculated, though in a crystal with a gap a charged one may cost less.", "An element's sites are numbered in the order in which the structure lists them.", "The values leave out spin–orbit coupling.", "The remaining notes are on the crystal's structure and ground state.", "The gap in r²SCAN is typically 20 to 30% too narrow, by our tests."], "caution": "The crystal's structure or ground state is in some doubt; see the notes after the results.", "structure": {"cell": {"a": 7.601, "b": 5.673, "c": 7.879, "beta": 113.02}, "sites": [["Pb", "4e", 0.0871, 0.2457, 0.1165], ["Pb", "4e", 0.3876, 0.7423, 0.8499], ["O", "4e", 0.0629, 0.0697, 0.3584], ["O", "4e", 0.1907, 0.5899, 0.551], ["O", "4e", 0.3677, 0.1272, 0.7621]], "relaxed_in": "r²SCAN", "starting_structure": "a calculated one from the Materials Project"}, "values": {"formation_energy_with_its_atom_put_in_its_element_eV": 3.98, "element_as": "fcc Pb (space group Fm-3m)", "change_of_net_moment_muB": 0.0}, "ground_state": {"method": "r²SCAN", "program": "dft", "energy_above_hull_meV_per_atom": 9, "magnetic_order": "none"}, "notes_on_the_results": {"notes": ["Of the sites that DFT relaxed, the cheapest is Pb2. With no atom moved, it would take 5.82 eV in a run without spin, and perhaps far less with spin.", "Relaxing moves the nearest atoms: 3 O by 0.10 to 0.54 Å outwards. The distances that shorten by 0.4 Å or more, to under 3.6 Å, are 1 O–Pb from 2.98 to 2.19 Å, 1 O–Pb from 2.74 to 2.30 Å, 1 O–Pb from 3.34 to 2.83 Å, 1 O–Pb from 3.55 to 2.87 Å, 1 O–O from 4.18 to 3.23 Å and 1 O–O from 4.34 to 3.55 Å.", "The crystal's gap in r²SCAN is 1.41 eV, and the vacancy leaves 2.0 empty states in it, about 1.0 eV above the valence band.", "A learned potential (PET-OMat) gave DFT its first guess. It also pushed the atoms around this vacancy to look for other minima, and the lowest that it reached in that way led DFT to a higher form. From the undistorted crystal, DFT reached the same energy. Four further starting structures for DFT, on one of the sites, had a new bond between two of the vacancy's anions. Those gave no clearly lower form. Also relaxed: Pb2 from a pushed guess, 0.58 eV higher (its largest move is O's 1.30 Å and its shortest new contact is O–O at 1.43 Å); Pb2 from a starting structure with bonded anions, 1.29 eV higher (its largest move is O's 2.37 Å, its shortest new contact is O–O at 1.43 Å and its highest filled level lies about 0.5 eV above the valence band); Pb2 from a starting structure with bonded anions, 1.37 eV higher (its largest move is O's 1.48 Å and its shortest new contact is O–O at 1.43 Å); Pb2 from a starting structure with bonded anions, 1.50 eV higher. A further site was relaxed only with that potential, which puts Pb1 higher, though it can misrank them.", "The remaining notes are on the crystal's structure and ground state.", "Learned potentials relaxed some other structures of this formula and put them higher, and DFT didn't calculate them, so one may still be lower."]}, "run_times": {"this_property": ["The learned potential PET-OMat, relaxations of a supercell with a vacancy (79 atoms, 2 defect positions): 69 s on 16 vCPUs (Intel Xeon).", "r²SCAN relaxation in a fixed cell, 8 runs (9 k-points): from 61 s (80 atoms, 7 steps) to 2.2 min (79 atoms, 15 steps) on 16 vCPUs (AMD EPYC), summing to 13 min.", "r²SCAN single point, 16 runs (79 atoms): from 37 s (9 k-points) to 83 s (9 k-points, spin-polarised) on 16 vCPUs (AMD EPYC), summing to 17 min.", "r²SCAN single point, 2 runs (20 atoms): 18 s (36 k-points) and 25 s (64 k-points) on 4 vCPUs (AMD EPYC).", "Together these used 8.5 vCPU-hours.", "Its runs, timed or not, include those on the perfect crystal, but not any shared ones behind its element's energy."]}}